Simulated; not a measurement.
{"formula": "Ag2Cu2O3", "space_group": "I4_1/amd", "property": "pair of antisites", "of": {"defect": "Ag and Cu on each other's sites", "charge": 0}, "method": {"name": "r²SCAN supercell, relaxed in a fixed cell", "program": "dft", "known_error": "It wasn't checked against measurement; in our tests larger cells changed it by up to 0.52 eV, and may change it by more where the two atoms aren't neighbours or leave their sites."}, "notes": ["Two nearby atoms of unlike elements, from among Ag and Cu, were exchanged in an antiferromagnetic supercell of 84 atoms that repeats every 10.7 Å, and all atoms were relaxed in the fixed cell.", "Only the neutral defect was calculated, though in a crystal with a gap a charged one may cost less.", "The remaining notes are on the crystal's structure and ground state.", "r²SCAN binds monovalent Cu in oxides too weakly against divalent Cu and the metal, by about 0.1 eV for each Cu atom in our test against measurement. So it makes Cu₂O unstable against CuO and Cu, though the real one is stable.", "r²SCAN can choose the wrong magnetic order, or give one to a crystal that really has none."], "caution": "Some of these results are doubtful; see the notes after them.", "structure": {"origin_choice": 2, "cell": {"a": 5.871, "c": 10.718}, "sites": [["Ag", "8c", 0, 0, 0], ["Cu", "8d", 0, 0, 0.5], ["O", "4b", 0, 0.25, 0.375], ["O", "8e", 0, 0.25, 0.1372]], "relaxed_in": "r²SCAN", "starting_structure": "a measured one from the Crystallography Open Database"}, "values": {"energy_to_exchange_two_nearby_atoms_eV": 0.86}, "ground_state": {"method": "r²SCAN", "program": "dft", "energy_above_hull_meV_per_atom": 8, "magnetic_order": "antiferromagnetic"}, "notes_on_the_results": {"notes": ["Those differ slightly, which adds to the error of any difference between the runs, and can by itself fail a check.", "The cheapest pair is Ag–Cu (2.94 Å), whose exchange takes 0.86 eV.", "The mean distance to the atoms that were nearest to each site goes from 2.08 to 1.84 Å with Cu on Ag's site (2 O) and from 1.94 to 2.15 Å with Ag on Cu's site (4 O).", "The exchanged atoms' moments: Cu +0.0 μB, against +0.6 on its own site; Ag +0.3 μB, against +0.0 on its own site. Each is counted in a sphere whose size follows the atom's shortest bond, so part of a change can come from that. The crystal's gap in r²SCAN is 0.79 eV, and the swap leaves 1.0 empty states in it, about 0.6 eV above the valence band.", "A learned potential (PET-OMat) gave DFT its first guesses, and found no other low minimum by pushing the atoms around this pair, leaving aside any in which it goes back. Also relaxed: Ag–Cu (2.93 Å), at the same energy.", "The remaining notes are on the crystal's structure and ground state.", "In its magnetic order, a distortion strains the crystal by up to 1.0% and shifts atoms by up to 0.02 Å, which is averaged out in the structure that is given.", "Without a U, the gap in r²SCAN of a compound with moments on an open d shell can be several times too narrow."]}, "run_times": {"this_property": ["The learned potential PET-OMat, relaxations of a supercell with an antisite pair (84 atoms, 2 defect positions): 36 s on 16 vCPUs (Intel Xeon).", "r²SCAN relaxation in a fixed cell, 3 runs (84 atoms, 15 k-points, spin-polarised): from 2.4 min (5 steps) to 4.8 min (4 steps) on 16 vCPUs (Intel Xeon), summing to 12 min.", "r²SCAN single point, 10 runs (spin-polarised): from 8 s (28 atoms, 45 k-points) to 7.2 min (84 atoms, 48 k-points) on 16 vCPUs, summing to 29 min.", "r²SCAN single point, 2 runs (84 atoms, 15 k-points, spin-polarised): 5.0 to 8.6 min each on 16 vCPUs.", "Together these used 15 vCPU-hours.", "Its runs, timed or not, include those on the perfect crystal."]}}